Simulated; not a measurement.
{"formula": "Mg8AuZn2", "space_group": "Immm", "property": "Mössbauer parameters", "of": {"nucleus": "197Au"}, "method": {"name": "r²SCAN", "program": "dft", "known_error": "Those of linear gold(I) were 11 to 38% too small, and those of square-planar gold(III) up to 1.9 mm/s off, most of all where the measured one is near zero."}, "notes": ["Spin–orbit coupling is left out, which can move the gradients at and beside Au. In our tests it moved some heavy elements' by next to nothing, and Bi's in Bi₂Se₃ by over half.", "The line was fitted to shifts from −1.47 to +2.45 mm/s, so one outside that range may be further off."], "values": {"sites": {"Au": {"isomer_shift_mm_per_s": null, "quadrupole_splitting_mm_per_s": -0.93, "Vzz_1e21_V_per_m2": -8.63, "asymmetry": 0.25, "Vzz_axis": "along b"}}}, "structure": {"cell": {"a": 4.544, "b": 7.007, "c": 13.475}, "sites": [["Mg", "4g", 0, 0.2852, 0], ["Mg", "4i", 0, 0, 0.1596], ["Mg", "8l", 0, 0.2273, 0.3462], ["Au", "2b", 0, 0.5, 0.5], ["Zn", "4j", 0.5, 0, 0.3165]], "relaxed_in": "r²SCAN", "starting_structure": "a calculated one from the Alexandria database"}, "ground_state": {"method": "r²SCAN", "program": "dft", "energy_above_hull_meV_per_atom": 40, "magnetic_order": "none"}, "notes_on_the_results": {"notes": ["The parameters are for atoms at rest. Velocities are for the γ ray of 77.3 keV. The splitting has the sign of eQVzz, for the ground level's tabulated quadrupole moment Q of +547 mb (Stone, IAEA, INDC(NDS)-0833, 2021).", "At Au the isomer shift comes out as +4.29 mm/s.", "At Au, a coarser mesh of k-points changes the quadrupole splitting by 0.08 mm/s.", "By Löwdin's projections in the DFT code, Au's d orbitals hold 9.80 electrons, and dxy + dx²−y² − (dxz + dyz)/2 − dz² is 0.00, with z along the axis of Vzz. These counts move charge from anions to cations, so they compare only between sites with like neighbours, and to about 0.03 electron. A positive imbalance makes Vzz more positive, but uneven p orbitals, which aren't counted, often outweigh it.", "The isomer shift is against a source in Pt, from the density at the nucleus by a straight line that is fitted to the measured shifts of 12 sites. It misses those by nearly a fifth of their range, so the shift isn't given as a value."]}, "run_times": {"this_property": ["r²SCAN single point with electric field gradients (11 atoms, 960 k-points): 92 s on 4 vCPUs (Intel Xeon).", "r²SCAN single point with electric field gradients on a coarser k-mesh as a check (11 atoms, 432 k-points): 47 s on 4 vCPUs (Intel Xeon).", "r²SCAN single point (11 atoms, 432 k-points): 46 s on 4 vCPUs (Intel Xeon).", "Together these used 12 vCPU-minutes."]}}